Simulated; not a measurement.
{"formula": "SrCrO4", "space_group": "Cmcm", "property": "Bader charges", "method": {"name": "r²SCAN, with Bader's analysis of the density", "program": "our DFT code", "known_error": "In our tests on over 100 crystals, our DFT code's and VASP's mean charges of an element differed by 0.01 e in the median, and by about 0.3 e at most, in perchlorates, where our DFT code's match a calculation with all the electrons."}, "notes": ["A Bader charge is not an oxidation state: in a salt it's usually smaller, and in an alloy it also counts how the atoms share the space.", "Our own script averages the atoms' charges, and gives any maximum of the density on a bond between two like atoms of a non-metal or metalloid to those atoms.", "The remaining notes are on the crystal's structure and ground state.", "In a chromate or an alkali metal's vanadate, the gap in r²SCAN can be too wide, as four were by 15 to 23% in our tests."], "values": {"mean_charges_e": {"Sr": 1.7, "Cr": 2.19, "O": -0.97}, "mean_basin_volumes_Å3": {"Sr": 16.9, "Cr": 7.0, "O": 17.3}}, "structure": {"cell": {"a": 7.472, "b": 6.575, "c": 7.576}, "sites": [["Sr", "4c", 0, 0.1388, 0.25], ["Cr", "4c", 0, 0.6425, 0.25], ["O", "8f", 0, 0.2077, 0.5768], ["O", "8g", 0.1759, 0.4937, 0.25]], "relaxed_in": "r²SCAN", "starting_structure": "a calculated one from the Alexandria database"}, "ground_state": {"method": "r²SCAN", "program": "our DFT code", "energy_above_hull_meV_per_atom": 15, "magnetic_order": "none"}, "notes_on_the_results": {"notes": ["The remaining notes are on the crystal's structure and ground state.", "The crystal lies 15 meV per atom above another structure of this formula, a measured one (COD 9014695) in space group P2_1/c."]}, "run_times": {"this_property": ["Our DFT code, r²SCAN single point with Bader charges (12 atoms, 216 k-points): 18 s on 4 vCPUs (AMD EPYC)."]}}